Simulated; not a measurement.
{"formula": "BiI3", "space_group": "P-31m", "property": "relaxed structure and formation energy", "method": {"name": "r²SCAN+rVV10", "program": "dft", "known_error": "On layered crystals in our tests, it missed measured formation enthalpies by 0.08 eV per atom and volumes by 1.9% on average. Its competing phases and elements may have used one too. Put on one zero, their energies agreed within 0.13 meV per atom in nine of ten, but about one magnetic run in fifty ended in another state."}, "notes": ["A learned potential took the relaxation's first steps, and DFT finished it. No distortion of lower symmetry was looked for, except any that an order of spins or orbitals brings, so the crystal may be unstable against one.", "The values with spin–orbit coupling rest on a further run, with no atom moved. All the others leave it out. In our tests on four compounds of Pb, formation energies lay 0.12 eV per atom below measured enthalpies on average without the coupling, and 0.03 below with it.", "The hull is built from a list of measured and predicted phases of these elements, in the same method. Most of those were relaxed by a learned potential and then loosely by DFT, which in a few left the potential's cell as it was.", "Without spin–orbit coupling, which lowers free atoms of Tl, Pb, Bi and Po, the cohesive energy is too high.", "Without spin–orbit coupling, the gap in r²SCAN+rVV10 of a compound of Pb, Bi or Po can be far wider than the real one, as it is in PbTe and Bi₂Te₃.", "With spin–orbit coupling a gap in r²SCAN+rVV10 is usually too narrow, so it needn't be nearer the real one than the gap without."], "values": {"formation_energy_eV_per_atom": -0.51, "energy_above_hull_meV_per_atom": 0, "cohesive_energy_eV_per_atom": 2.24, "band_gap_eV": 2.55, "gap_is_direct": true, "least_direct_gap_eV": 2.55, "density_g_per_cm3": 5.69, "volume_Å3_per_atom": 43.0, "magnetic_order": "none", "formation_energy_with_spin_orbit_eV_per_atom": -0.43, "band_gap_with_spin_orbit_eV": 1.26, "least_direct_gap_with_spin_orbit_eV": 1.26, "dimensions_of_bonding": 2, "is_polar": false, "nearest_neighbours_Å": {"Bi–I": 3.09}, "neighbours": {"Bi": "6 I at 3.09 Å [BiI₆ octahedron]", "I": "2 Bi at 3.09 Å (89° apart)"}, "lowest_mixture_of_other_formulas": [{"formula": "BiI4", "space_group": "C2/m", "share_of_atoms": 0.625, "formation_energy_eV_per_atom": -0.341, "structure_is_from": "Alexandria"}, {"formula": "BiI2", "space_group": "C2/m", "share_of_atoms": 0.375, "formation_energy_eV_per_atom": -0.412, "structure_is_by_analogy": true}], "energy_above_that_mixture_meV_per_atom": -142}, "measured": ["Measured on BiI3 (R-3): band gap 1.7 eV.", "Measured on BiI3 (layered rhombohedral): band gap 1.67 eV (indirect).", "Measured on BiI3 (R-3): cohesive energy 1.62 eV per atom (heats of formation).", "Measured on BiI3 (R-3): density 5.88 g/cm³ (290.65 K).", "Measured on BiI3 (trigonal, D0_5 type, R-3): density 5.778 g/cm³.", "Measured on BiI3 (R-3): formation enthalpy -150.6 kJ/mol, or -0.3902 eV/atom (298 K).", "Measured on BiI3 (R-3): formation enthalpy -151 kJ/mol (298 K).", "Measured on BiI3 (R-3): formation enthalpy -150.7 kJ/mol, or -0.3905 eV/atom (298 K).", "Measured on BiI3 (R-3): optical gap 1.68 eV (UV-Vis).", "Measured on BiI3 (R-3): smallest direct gap 1.96 eV (single crystal, spectroscopic ellipsometry).", "Measured on BiI3 (R-3): volume 42.23 Å³/atom (diffraction)."], "structure": {"cell": {"a": 7.532, "c": 7.001}, "sites": [["Bi", "2c", "1/3", "2/3", 0], ["I", "6k", 0.3336, 0, 0.2572]], "relaxed_in": "r²SCAN+rVV10", "before_relaxation": {"source": "a calculated one from the Materials Project", "space_group": "P-31m", "cell": {"a": 7.664, "c": 7.24}, "sites": [["Bi", "2c", "1/3", "2/3", 0], ["I", "6k", 0.3415, 0, 0.2488]]}}, "notes_on_the_results": {"notes": ["Through its 6 I, Bi shares edges with 3 Bi.", "The strongest bonds, judged by their lengths, form layers, and the shortest contact between those is I–I at 4.22 Å.", "The formation energy is relative to rhombohedral Bi and solid I₂.", "Another structure of this formula, a measured one (COD 8104287) in space group R-3, lies 4 meV per atom below the crystal, which counts as a tie, and has nearly the same volume.", "No moments survive from a start with parallel spins.", "The band gap is direct, at A."]}, "run_times": {"relaxation_and_ground_state": ["r²SCAN+rVV10 single point, 2 runs (8 atoms): 8 s (3×3×3 k-mesh) and 14 s (36 k-points, spin-polarised) on 4 vCPUs (AMD EPYC).", "r²SCAN+rVV10 relaxation (8 atoms, 36 k-points, 6 steps): 17 s on 4 vCPUs (AMD EPYC).", "r²SCAN+rVV10 relaxation (8 atoms, 150 k-points, 5 steps): 11 s on 16 vCPUs (AMD EPYC).", "r²SCAN+rVV10 single point with band energies, 3 runs (8 atoms, 36 k-points): from 8 s (bands at 3 k-points) to 15 s (bands at 38 k-points) on 4 vCPUs (AMD EPYC), summing to 35 s.", "r²SCAN+rVV10+SOC single point with band energies, 2 runs (8 atoms, 3×3×3 k-mesh): 7 s (bands at 9 k-points) and 9 s (with a search for the band edges over many further k-points) on 16 vCPUs (AMD EPYC).", "Together these used 12 vCPU-minutes."]}}